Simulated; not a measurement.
{"formula": "Tl5Ti2Cl12", "space_group": "C2", "property": "Bader charges", "method": {"name": "r²SCAN+U+rVV10 (U = 1.4 eV on Ti), with Bader's analysis of the density", "program": "our DFT code", "known_error": "In our tests on over 100 crystals, our DFT code's and VASP's mean charges of an element differed by 0.01 e in the median, and by about 0.3 e at most, in perchlorates, where our DFT code's match a calculation with all the electrons."}, "notes": ["Sites are numbered by element in the order of the structure's list, and are given only where an element's atoms differ by 0.05 e or more.", "A Bader charge is not an oxidation state: in a salt it's usually smaller, and in an alloy it also counts how the atoms share the space.", "Our own script averages the atoms' charges, and gives any maximum of the density on a bond between two like atoms of a non-metal or metalloid to those atoms.", "The values leave out spin–orbit coupling.", "The remaining notes are on the crystal's structure and ground state.", "In our tests on five chlorides and bromides, the gap in r²SCAN with a U was up to 1.5 eV too narrow.", "r²SCAN+U+rVV10 can choose the wrong magnetic order, or give one to a crystal that really has none.", "A U can give moments to a compound with one d electron that really has none, as it does the metal SrVO₃, and VO₂, whose ions really pair.", "With a U, an order of the d orbitals can distort a crystal far more than it really does."], "caution": "The crystal's structure or ground state is in some doubt; see the notes after the results.", "values": {"mean_charges_e": {"Tl": 0.74, "Ti": 2.02, "Cl": -0.64}, "charges_of_unlike_sites_e": {"Ti1": 2.13, "Ti2": 1.91, "Cl1": -0.61, "Cl2": -0.64, "Cl3": -0.59, "Cl4": -0.65, "Cl5": -0.69, "Cl6": -0.69}, "mean_basin_volumes_Å3": {"Tl": 30.3, "Ti": 9.1, "Cl": 29.5}}, "structure": {"cell": {"a": 16.289, "b": 7.304, "c": 8.968, "beta": 96.71}, "sites": [["Tl", "2a", 0, 0, 0], ["Tl", "4c", 0.2389, 0.5018, 0.7915], ["Tl", "4c", 0.2485, 0.0088, 0.7873], ["Ti", "2b", 0, 0.2737, 0.5], ["Ti", "2b", 0, 0.7554, 0.5], ["Cl", "4c", 0.0262, 0.5001, 0.6892], ["Cl", "4c", 0.0307, 0.0219, 0.6749], ["Cl", "4c", 0.1365, 0.265, 0.4602], ["Cl", "4c", 0.1383, 0.758, 0.4613], ["Cl", "4c", 0.1457, 0.2597, 0.0054], ["Cl", "4c", 0.1476, 0.7509, 0.9868]], "relaxed_in": "r²SCAN+U+rVV10 (U = 1.4 eV on Ti)", "starting_structure": "a calculated one from the Alexandria database"}, "ground_state": {"method": "r²SCAN+U+rVV10", "program": "our DFT code", "energy_above_hull_meV_per_atom": 103, "magnetic_order": "antiferromagnetic"}, "notes_on_the_results": {"notes": ["The remaining notes are on the crystal's structure and ground state.", "The crystal's relaxation began in space group C2/m with 19 atoms in the primitive cell, and didn't keep that symmetry.", "The spins lie 7.3 Å or more apart and hardly couple, so they would be paramagnetic at all but the lowest temperatures.", "The ground state's band edges weren't searched for again with spin–orbit coupling, so its gap with that may be too wide."]}, "run_times": {"this_property": ["Our DFT code, r²SCAN+U+rVV10 single point with Bader charges (38 atoms, 60 k-points, spin-polarised): 9.4 min on 16 vCPUs (Intel Xeon)."]}}